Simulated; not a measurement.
{"formula": "Os3Be17", "space_group": "Im-3", "property": "electric field gradients and quadrupole couplings", "method": {"name": "r²SCAN", "program": "dft", "known_error": "These runs use's own PAW data, which differ from the ground state's."}, "notes": ["The gradients are for atoms at rest. Vzz is the tensor's principal value of largest size. A coupling is the size of eQVzz/h, for the isotope's tabulated quadrupole moment Q (Stone, IAEA, INDC(NDS)-0833, 2021). A site's number counts its element's sites in the structure's order.", "Spin–orbit coupling is left out, which can move the gradients at and beside Os. In our tests it moved some heavy elements' by next to nothing, and Bi's in Bi₂Se₃ by over half.", "We haven't compared a gradient at Os with measurement, so the known error doesn't cover it."], "structure": {"cell": {"a": 11.313}, "sites": [["Os", "24g", 0, 0.1881, 0.3012], ["Be", "12d", 0.4031, 0, 0], ["Be", "12e", 0.1976, 0, 0.5], ["Be", "16f", 0.1633, 0.1633, 0.1633], ["Be", "24g", 0, 0.2343, 0.0933], ["Be", "24g", 0, 0.4042, 0.3507], ["Be", "48h", 0.1144, 0.3409, 0.2016]], "relaxed_in": "r²SCAN", "starting_structure": "a calculated one from the Materials Project"}, "values": {"sites": {"Os": {"Vzz_1e21_V_per_m2": -15.7, "asymmetry": 0.75, "Vzz_axis": "along ⟨100⟩", "isotope": "189Os", "quadrupole_coupling_size_MHz": 326, "highest_NQR_line_MHz": 178}, "Be1": {"Vzz_1e21_V_per_m2": 0.42, "asymmetry": 0.63, "isotope": "9Be", "quadrupole_coupling_size_MHz": 0.538, "highest_NQR_line_MHz": 0.286}, "Be2": {"Vzz_1e21_V_per_m2": 0.32, "asymmetry": 0.25, "isotope": "9Be", "quadrupole_coupling_size_MHz": 0.406, "highest_NQR_line_MHz": 0.205}, "Be3": {"Vzz_1e21_V_per_m2": 0.75, "asymmetry": 0.0, "isotope": "9Be", "quadrupole_coupling_size_MHz": 0.965, "highest_NQR_line_MHz": 0.483}, "Be4": {"Vzz_1e21_V_per_m2": 0.81, "asymmetry": 0.17, "isotope": "9Be", "quadrupole_coupling_size_MHz": 1.03, "highest_NQR_line_MHz": 0.518}, "Be5": {"Vzz_1e21_V_per_m2": 0.19, "asymmetry": 0.61, "isotope": "9Be", "quadrupole_coupling_size_MHz": 0.245, "highest_NQR_line_MHz": 0.13}, "Be6": {"Vzz_1e21_V_per_m2": 0.51, "asymmetry": 0.22, "isotope": "9Be", "quadrupole_coupling_size_MHz": 0.655, "highest_NQR_line_MHz": 0.33}}}, "ground_state": {"method": "r²SCAN", "program": "dft", "energy_above_hull_meV_per_atom": 0, "magnetic_order": "none"}, "notes_on_the_results": {"notes": ["By Löwdin's projections in the DFT code, Os's d orbitals hold 6.93 electrons, and dxy + dx²−y² − (dxz + dyz)/2 − dz² is −0.04, with z along the axis of Vzz. These counts move charge from anions to cations, so they compare only between sites with like neighbours, and to about 0.03 electron. A positive imbalance makes Vzz more positive, but uneven p orbitals, which aren't counted, often outweigh it.", "At Be1, Be2, Be3, Be4, Be5 and Be6, a coarser mesh of k-points may change the gradient by up to a quarter, or by 0.04 × 10²¹ V/m² where it is small."]}, "run_times": {"this_property": ["r²SCAN single point with electric field gradients (80 atoms, 6×6×6 k-mesh): 1.9 min on 4 vCPUs (Intel Xeon).", "r²SCAN single point with electric field gradients on a coarser k-mesh as a check (80 atoms, 5×5×5 k-mesh): 92 s on 4 vCPUs (Intel Xeon).", "r²SCAN single point (80 atoms, 5×5×5 k-mesh): 30 s on 16 vCPUs (AMD EPYC).", "Together these used 22 vCPU-minutes."]}}